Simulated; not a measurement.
{"material": "amorphous SiO₂/largely crystalline HfO₂ with an oxide layer of 75% Ti and 25% Y", "family": "dipole layers between amorphous silica and largely crystalline hafnia", "design": {"dopant": "Ti", "codopant": "Y", "share": 25}, "added_cations_1e14_per_cm2": {"Ti": 5.44, "Y": 1.81}, "method": "Learned potentials made this structure. NEP89 quenched the two films, and PET-MAD relaxed them, and then, with every mass set to 25 u, melted the middle of the stack at 5000 K, held it at 3200 K for 4.5 ps, cooled it to 1400 K in 9 ps and then to 100 K, and relaxed it. r²SCAN at 500 eV (PAW, Γ point, dipole correction) then relaxed it for up to 12 steps, towards 0.12 eV/Å. Atoms tagged 0 stayed where the potentials put them, and those tagged 2 moved as one body. The undoped stacks' and crystalline oxides' values were calculated beforehand in the DFT code, with the same PAW files. A threshold shift is the vacuum step of a blank, which is the same stack with a layer of HfO₂, less this stack's.", "check_against_measurements": "This method missed its check: for six elements, differences between mean shifts were 0.32 V off, where 0.25 was allowed and predicting no change gives 0.44. That supports a large change's direction, and not its size. The other quantities are unchecked. Measured with Ti alone, in other stacks: about +0.25 V for 1 nm of its oxide (Maeng et al., Applied Physics Letters 96, 082905, 2010). Measured with Y alone, in other stacks: −0.14 V for 0.1 nm of its oxide, and −0.22 V for 0.7 nm (Zheng et al., IEEE Transactions on Electron Devices, 2022).", "limits": "There is no silicon channel, gate metal or fixed charge, and the layer was put at the interface by hand. The potentials have no explicit long-range electrostatics. PET-MAD's energies favour large dipoles more than r²SCAN's do, so it probably exaggerates differences between layers. The slab's free faces can set its gap. The melt's height is fixed by an assumed volume for each oxide, which the added thickness mostly repeats.", "note": "This is one small glass. Its step scatters from glass to glass by 0.6 to 1.2 V, depending on the layer, so only the mean of many is a prediction. A state's shares are as the DFT code divides it among the atoms, and another division would give other shares.", "zero_of_the_shifts": "The blank only adds HfO₂ to HfO₂, which should shift nothing, yet its vacuum step lies 0.26 ± 0.05 V from that of the stack with no layer, for an unknown cause. So the zero of these shifts is unsure by about that much, and those from the blank were mostly more negative than the measured ones. This layer's mean shift is negative from the blank and positive from the stack with no layer, so the calculation doesn't show which way it moves a threshold.", "threshold_shift_of_all_cells_V": {"mean": -0.105, "standard_error": 0.063, "cells": 127, "mean_from_the_stack_with_no_layer": 0.158}, "r2SCAN": {"vacuum_step_hafnia_less_silica_eV": -1.797, "slab_gap_eV": 3.572, "highest_filled_state_shares": {"O": 0.95, "Si": 0.0, "Hf": 0.04, "Ti": 0.0, "Y": 0.0}, "lowest_empty_state_shares": {"O": 0.2, "Si": 0.0, "Hf": 0.03, "Ti": 0.76, "Y": 0.01}, "threshold_shift_V": -0.099, "largest_force_left_eV_per_angstrom": 0.05, "dopants": {"Ti": {"effective_coordination_number": 4.47, "oxygen_bond_angstrom": 1.886, "share_of_its_oxygens_on_Si": 0.22, "share_of_its_oxygens_on_Hf": 0.65}, "Y": {"effective_coordination_number": 6.32, "oxygen_bond_angstrom": 2.296, "share_of_its_oxygens_on_Si": 0.14, "share_of_its_oxygens_on_Hf": 0.86}}, "Si_O_Si_bridges": 45, "oxygens_on_one_Si": 6, "O_O_bonds": 0}, "structure_from_the_learned_potentials": {"cell_angstrom": [10.5, 10.5, 29.0], "elements": "O O O O Si Si O Si Si Si Si O O Si O O O O Si O O O Si O O O Si Si O Si Si Si Si O O O O Si O O O Si O Si O O O O Si O O O O O O Si Si O Si O O O O O Si O O O O Si O O Hf O O O O O O O O O O O O O O Hf O Hf O Hf O O Hf O O O O O Hf Hf O Hf O O O O O Hf O Hf Hf Hf O Hf O Hf O Hf O O O O O O Hf Hf Hf O Hf O O O Hf Hf Hf O O O O Hf Hf O O O Ti O Ti O O O O O Ti O O O Ti Ti O O O O Ti Y Y", "tags": "11100110101111110100100100100100010101110111101110000011010011101010010111211112112221122211221212112121222222211222121212121112221211212112111211111111111111111111111", "positions_angstrom": [[1.207, 4.244, 11.194], [0.22, 8.494, 12.033], [0.045, 6.009, 12.715], [1.158, 9.436, 7.228], [10.282, 9.322, 8.035], [6.348, 5.451, 12.342], [2.889, 9.525, 16.454], [3.871, 9.848, 6.543], [0.328, 4.415, 12.592], [7.702, 5.45, 6.494], [3.689, 0.276, 9.373], [3.998, 6.806, 10.571], [1.04, 6.654, 10.329], [6.724, 9.706, 15.075], [4.709, 8.342, 12.611], [9.371, 3.743, 12.468], [6.388, 6.367, 6.295], [2.505, 0.94, 14.835], [8.786, 3.986, 8.887], [4.925, 8.612, 6.373], [10.239, 4.619, 9.118], [4.45, 1.598, 8.864], [5.206, 7.167, 7.056], [8.471, 9.783, 11.495], [5.641, 7.363, 8.621], [8.546, 9.056, 5.455], [3.939, 6.983, 12.171], [4.771, 2.083, 7.351], [7.656, 3.997, 5.76], [1.108, 5.108, 9.804], [1.164, 9.407, 5.617], [3.706, 4.853, 7.951], [9.131, 0.048, 5.858], [4.886, 4.882, 9.075], [3.899, 6.18, 7.015], [8.072, 3.476, 10.202], [9.299, 10.493, 7.487], [8.027, 3.215, 11.788], [0.424, 9.078, 16.789], [4.009, 3.77, 14.253], [9.624, 7.906, 7.574], [10.076, 9.714, 11.203], [4.847, 5.825, 12.856], [7.465, 0.202, 12.39], [4.536, 9.805, 10.333], [0.422, 7.996, 5.209], [2.352, 0.804, 10.102], [6.503, 6.077, 10.84], [5.316, 6.287, 9.768], [3.931, 3.467, 7.119], [6.352, 2.299, 7.219], [4.395, 0.877, 6.308], [0.125, 0.099, 5.151], [2.744, 9.601, 5.358], [5.857, 0.144, 12.243], [2.009, 0.845, 11.694], [9.46, 7.758, 5.938], [6.402, 8.125, 14.905], [7.792, 2.586, 6.565], [8.871, 6.288, 5.718], [7.948, 1.67, 12.08], [0.414, 0.504, 11.747], [7.493, 6.049, 13.295], [8.246, 1.367, 5.576], [4.522, 9.799, 11.939], [8.867, 2.793, 7.776], [2.401, 2.19, 12.44], [2.251, 5.004, 8.65], [7.91, 5.144, 8.1], [0.928, 7.076, 11.905], [3.472, 9.816, 8.131], [10.364, 9.47, 9.63], [4.01, 0.941, 16.326], [8.648, 8.007, 18.106], [1.5, 9.517, 23.846], [3.234, 6.029, 16.117], [3.315, 7.593, 18.141], [8.34, 0.829, 18.24], [5.673, 2.458, 19.594], [6.743, 6.018, 23.849], [5.685, 9.478, 19.933], [8.394, 2.5, 20.294], [1.815, 7.766, 22.029], [9.558, 9.522, 23.796], [9.554, 6.026, 23.804], [5.953, 7.867, 17.877], [3.209, 2.593, 20.158], [5.595, 0.769, 23.418], [4.345, 4.276, 21.836], [8.187, 6.022, 22.327], [5.863, 6.015, 19.717], [4.61, 7.649, 19.745], [4.345, 0.769, 21.831], [7.071, 4.271, 22.033], [6.988, 5.862, 17.9], [7.07, 0.77, 22.033], [3.328, 6.015, 20.263], [4.301, 6.029, 23.794], [8.833, 6.071, 20.09], [0.942, 7.365, 18.804], [5.599, 4.27, 23.421], [4.506, 0.769, 19.707], [7.069, 7.77, 22.036], [4.514, 4.32, 19.72], [1.818, 0.769, 22.029], [9.597, 0.77, 21.843], [9.557, 2.52, 23.798], [6.744, 9.52, 23.849], [1.816, 4.273, 22.023], [2.933, 9.518, 22.313], [4.302, 9.521, 23.786], [9.643, 0.867, 19.8], [2.004, 9.194, 18.352], [0.352, 0.768, 23.424], [9.596, 4.273, 21.844], [5.595, 7.77, 23.422], [3.141, 9.431, 20.105], [0.353, 4.269, 23.425], [8.09, 4.106, 18.293], [0.35, 7.767, 23.427], [0.391, 9.771, 19.528], [1.499, 6.015, 23.847], [8.382, 9.514, 20.186], [1.5, 2.522, 23.84], [0.395, 1.208, 17.025], [3.061, 0.784, 18.209], [6.784, 2.467, 17.802], [2.936, 6.02, 22.316], [8.185, 9.52, 22.325], [4.302, 2.521, 23.785], [9.547, 4.149, 19.668], [6.744, 2.52, 23.845], [3.026, 10.238, 12.375], [9.08, 7.812, 14.911], [8.187, 2.52, 22.324], [9.77, 7.917, 19.765], [2.934, 2.522, 22.311], [5.412, 2.438, 16.307], [5.678, 0.499, 17.927], [9.598, 7.767, 21.843], [0.654, 4.712, 18.474], [4.343, 4.339, 16.176], [7.11, 9.513, 18.461], [4.344, 7.769, 21.833], [8.132, 2.282, 16.121], [2.848, 2.83, 16.247], [9.861, 7.504, 16.484], [6.646, 3.872, 12.316], [9.052, 0.859, 16.302], [5.672, 4.304, 17.885], [0.306, 2.433, 19.702], [1.067, 3.908, 13.924], [5.205, 10.204, 15.253], [3.229, 4.52, 18.112], [7.595, 6.688, 14.96], [10.108, 0.289, 14.826], [8.491, 6.059, 16.507], [7.661, 9.908, 16.387], [1.094, 0.041, 15.716], [2.526, 2.827, 14.173], [2.403, 7.072, 12.615], [6.015, 5.863, 15.992], [7.644, 10.356, 13.948], [0.752, 6.359, 16.362], [1.881, 6.002, 17.731], [4.422, 7.826, 16.125], [1.847, 2.754, 18.266]]}, "structure_after_r2SCAN": {"cell_angstrom": [10.5, 10.5, 29.0], "elements": "O O O O Si Si O Si Si Si Si O O Si O O O O Si O O O Si O O O Si Si O Si Si Si Si O O O O Si O O O Si O Si O O O O Si O O O O O O Si Si O Si O O O O O Si O O O O Si O O Hf O O O O O O O O O O O O O O Hf O Hf O Hf O O Hf O O O O O Hf Hf O Hf O O O O O Hf O Hf Hf Hf O Hf O Hf O Hf O O O O O O Hf Hf Hf O Hf O O O Hf Hf Hf O O O O Hf Hf O O O Ti O Ti O O O O O Ti O O O Ti Ti O O O O Ti Y Y", "tags": "11100110101111110100100100100100010101110111101110000011010011101010010111211112112221122211221212112121222222211222121212121112221211212112111211111111111111111111111", "positions_angstrom": [[1.278, 4.2, 11.219], [0.3, 8.462, 12.042], [0.131, 5.973, 12.769], [1.158, 9.436, 7.228], [10.282, 9.322, 8.035], [6.406, 5.483, 12.405], [3.034, 9.634, 16.744], [3.871, 9.848, 6.543], [0.409, 4.381, 12.623], [7.702, 5.45, 6.494], [3.74, 0.256, 9.39], [4.036, 6.796, 10.595], [1.076, 6.609, 10.367], [6.857, 9.807, 15.27], [4.821, 8.295, 12.612], [9.452, 3.722, 12.48], [6.388, 6.367, 6.295], [2.606, 0.983, 15.061], [8.786, 3.986, 8.887], [4.925, 8.612, 6.373], [10.245, 4.596, 9.159], [4.45, 1.598, 8.864], [5.206, 7.167, 7.056], [8.59, 9.788, 11.61], [5.641, 7.363, 8.621], [8.546, 9.056, 5.455], [4.001, 6.958, 12.197], [4.771, 2.083, 7.351], [7.656, 3.997, 5.76], [1.13, 5.072, 9.826], [1.164, 9.407, 5.617], [3.706, 4.853, 7.951], [9.131, 0.048, 5.858], [4.897, 4.889, 9.074], [3.899, 6.18, 7.015], [8.096, 3.463, 10.22], [9.299, 10.493, 7.487], [8.092, 3.214, 11.811], [0.57, 9.143, 17.016], [4.062, 3.84, 14.47], [9.624, 7.906, 7.574], [10.177, 9.708, 11.239], [4.873, 5.774, 12.874], [7.575, 0.196, 12.495], [4.632, 9.817, 10.348], [0.422, 7.996, 5.209], [2.452, 0.787, 10.201], [6.535, 6.082, 10.878], [5.348, 6.283, 9.783], [3.931, 3.467, 7.119], [6.352, 2.299, 7.219], [4.395, 0.877, 6.308], [0.125, 0.099, 5.151], [2.744, 9.601, 5.358], [5.976, 0.082, 12.312], [2.138, 0.818, 11.796], [9.46, 7.758, 5.938], [6.517, 8.217, 15.15], [7.792, 2.586, 6.565], [8.871, 6.288, 5.718], [7.997, 1.676, 12.148], [0.542, 0.466, 11.834], [7.46, 6.138, 13.44], [8.246, 1.367, 5.576], [4.644, 9.761, 11.958], [8.867, 2.793, 7.776], [2.538, 2.15, 12.589], [2.251, 5.004, 8.65], [7.91, 5.144, 8.1], [0.997, 7.041, 11.937], [3.472, 9.816, 8.131], [10.388, 9.492, 9.643], [4.119, 1.028, 16.567], [8.837, 8.159, 18.352], [1.681, 9.627, 24.144], [3.329, 6.121, 16.42], [3.477, 7.712, 18.424], [8.466, 0.926, 18.514], [5.811, 2.568, 19.868], [6.923, 6.129, 24.147], [5.847, 9.576, 20.205], [8.527, 2.605, 20.584], [1.995, 7.877, 22.327], [9.739, 9.632, 24.094], [9.735, 6.136, 24.102], [6.112, 7.958, 18.139], [3.354, 2.693, 20.451], [5.776, 0.879, 23.716], [4.526, 4.386, 22.134], [8.368, 6.132, 22.625], [5.994, 6.107, 19.971], [4.763, 7.753, 20.029], [4.526, 0.879, 22.129], [7.251, 4.381, 22.331], [7.057, 5.941, 18.12], [7.25, 0.88, 22.331], [3.476, 6.125, 20.549], [4.482, 6.139, 24.092], [8.993, 6.19, 20.391], [1.123, 7.491, 19.143], [5.78, 4.381, 23.719], [4.654, 0.874, 19.986], [7.25, 7.881, 22.334], [4.632, 4.42, 19.994], [1.999, 0.879, 22.327], [9.778, 0.881, 22.141], [9.737, 2.63, 24.096], [6.924, 9.631, 24.147], [1.996, 4.383, 22.321], [3.114, 9.628, 22.611], [4.482, 9.632, 24.084], [9.762, 0.972, 20.092], [2.157, 9.313, 18.639], [0.533, 0.879, 23.722], [9.777, 4.383, 22.142], [5.775, 7.88, 23.72], [3.295, 9.55, 20.39], [0.534, 4.38, 23.723], [8.194, 4.223, 18.578], [0.531, 7.878, 23.725], [0.527, 9.898, 19.77], [1.68, 6.126, 24.145], [8.528, 9.616, 20.471], [1.68, 2.633, 24.138], [0.538, 1.278, 17.297], [3.218, 0.9, 18.488], [6.888, 2.578, 18.069], [3.116, 6.131, 22.614], [8.366, 9.631, 22.623], [4.483, 2.632, 24.083], [9.66, 4.262, 19.958], [6.924, 2.63, 24.143], [3.171, 10.217, 12.454], [9.189, 7.835, 15.083], [8.368, 2.63, 22.622], [9.916, 8.031, 20.041], [3.115, 2.632, 22.609], [5.504, 2.535, 16.58], [5.822, 0.602, 18.204], [9.778, 7.878, 22.141], [0.781, 4.828, 18.807], [4.396, 4.402, 16.406], [7.25, 9.616, 18.716], [4.525, 7.879, 22.131], [8.253, 2.405, 16.406], [2.927, 2.896, 16.476], [9.932, 7.605, 16.703], [6.756, 3.915, 12.388], [9.174, 0.985, 16.598], [5.757, 4.395, 18.131], [0.42, 2.536, 19.959], [1.131, 3.869, 13.975], [5.349, 10.328, 15.492], [3.332, 4.598, 18.398], [7.665, 6.749, 15.129], [10.179, 0.412, 15.1], [8.545, 6.2, 16.749], [7.789, 10.028, 16.591], [1.185, 0.122, 15.961], [2.614, 2.844, 14.308], [2.469, 7.058, 12.647], [6.089, 5.938, 16.208], [7.736, 10.387, 14.071], [0.826, 6.45, 16.704], [1.995, 6.106, 18.05], [4.547, 7.903, 16.398], [1.969, 2.836, 18.54]]}, "run_times": ["melt and quench of 2 cells with the learned potential PET-MAD, 64 runs (167 atoms): 3,027 to 7,310 s each on 4 vCPUs (AMD EPYC, Intel Xeon).", "r²SCAN relaxation, 128 runs (167 atoms): 113 to 884 s each on 16 vCPUs (AMD EPYC, Intel Xeon).", "HSE06 single point, 4 runs (167 atoms): 478 to 940 s each on 16 vCPUs (AMD EPYC, Intel Xeon)."]}